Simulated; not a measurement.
{"formula": "Na2CoGeO4", "space_group": "Pmn2_1", "property": "lattice thermal conductivity", "of": {"temperature_K": 600}, "method": {"name": "the phonons' Boltzmann equation with three-phonon, four-phonon and isotope scattering but none by spins, and wave-like tunnelling between branches, on forces from r²SCAN+U", "program": "The DFT code, phono3py 4.13 and FourPhonon 1.3, with our own scripts for the force constants", "known_error": "In our test of r²SCAN near 300 K on 44 crystals that are bonded in three dimensions, it lay typically 13% above single crystals' measured values and 50% above polycrystals', and one in ten was off by a factor of 2. None of those was a metal or a magnet, or held hydrogen."}, "notes": ["The crystal is taken as perfectly ordered, and any mixing of its elements on one kind of site, as in a solid solution, would usually lower the conductivity, and greatly if their masses differ widely.", "The conductivity is a mean over directions, for the perfect lattice as it is at 0 K, whether or not that survives to this temperature.", "The force constants were fitted to the forces in 46 randomly displaced supercells, with Born charges found by perturbation theory with PBEsol+U, on the crystal as relaxed in that, with a U of 3.32 eV on Co.", "The strongest bonds set the cubic forces' share, which says little of a loosely held atom.", "The carriers' medians are weighted by the heat that each mode carries, and that of the free path needn't be the product of the other two. These medians follow whichever modes still carry the heat, so more scattering can raise them.", "The carriers' speed along a direction is only its part that way, and the figures that name no direction are of the mean.", "Branches are counted from the lowest at each wavevector.", "The phonons' mesh has 441 wavevectors, and a listed mode's share of the heat is that of all its equivalent wavevectors together. The modes nearest Γ also stand for the longer waves that the mesh misses, so their shares, and those of the lowest frequencies, depend on the mesh. The four-phonon rates are sampled at random, so the lifetime and share of a mode that is scattered mostly that way can be far off.", "Tunnelling between branches is in the conductivity, and is left out of the shares of the heat and of the medians.", "An element's sites are numbered in the order in which the structure lists them.", "The heat capacity and the diffusivity too are the vibrations' alone.", "Wavevectors q are in the reciprocal axes of the conventional cell.", "The remaining notes are on the crystal's structure and ground state.", "A real form can lie above another if it is made at high pressure or temperature. DFT can also misrank two forms, as r²SCAN puts rutile above anatase, and hcp Co above bcc.", "In our tests on oxides, the gap in r²SCAN with a U missed measured ones by 0.5 eV on average, and was about as often too wide as too narrow.", "r²SCAN+U can choose the wrong magnetic order, or give one to a crystal that really has none."], "caution": "Some of these results are doubtful; see the notes after them.", "values": {"conductivity_W_per_m_K": 4.6, "conductivity_by_axis_W_per_m_K": {"a": 6.3, "b": 3.0, "c": 4.5}, "isotopically_pure_conductivity_W_per_m_K": 4.6, "conductivity_in_100_nm_grains_W_per_m_K": 3.7, "conductivity_by_axis_within_one_100_nm_grain_W_per_m_K": {"a": 5.1, "b": 2.3, "c": 3.5}, "frequency_below_which_heat_is_carried_in_100_nm_grains_cm-1": {"50%": 71, "90%": 182}, "percent_of_heat_by_the_lowest_three_branches_in_100_nm_grains": 64, "lattice_thermal_diffusivity_mm2_per_s": 1.6, "isochoric_heat_capacity_MJ_per_m3_K": 2.9, "heat_carriers": {"median_free_path_nm": 19, "median_speed_km_per_s": 2.7, "median_lifetime_ps": 6.1, "percent_of_heat_capacity_that_carries_half_the_heat": 1.3}, "heat_carriers_along_the_best_direction": {"median_speed_km_per_s": 2.6, "median_lifetime_ps": 5.4, "percent_of_heat_capacity_that_carries_half_the_heat": 1.0}, "heat_carriers_along_the_worst_direction": {"median_speed_km_per_s": 2.2, "median_lifetime_ps": 7.6, "percent_of_heat_capacity_that_carries_half_the_heat": 0.37}, "frequency_below_which_heat_is_carried_cm-1": {"50%": 60, "90%": 167}, "percent_of_heat_by_frequency_cm-1": {"0 to 25": 10, "25 to 50": 26, "50 to 75": 25, "75 to 100": 15, "100 to 125": 6, "125 to 150": 6, "150 to 175": 4, "175 to 200": 3, "200 to 225": 2, "over 225": 4}, "percent_of_heat_by_branch": {"1": 24, "2": 31, "3": 16, "4": 6, "5": 2, "6": 2, "7 to 48": 19}, "modes_that_carry_the_most_heat": [{"branch": 2, "at": "q = (0, 1/7, 0)", "equivalent_wavevectors": 2, "frequency_cm-1": 23, "speed_km_per_s": 2.9, "lifetime_ps": 67, "percent_of_heat": 2.5}, {"branch": 2, "at": "q = (1/7, 1/7, 1/9)", "equivalent_wavevectors": 8, "frequency_cm-1": 42, "speed_km_per_s": 3.5, "lifetime_ps": 16, "percent_of_heat": 2.5}, {"branch": 2, "at": "q = (0, 0, 1/9)", "equivalent_wavevectors": 2, "frequency_cm-1": 20, "speed_km_per_s": 2.9, "lifetime_ps": 63, "percent_of_heat": 2.0}, {"branch": 3, "at": "q = (1/7, 0, 0)", "equivalent_wavevectors": 2, "frequency_cm-1": 46, "speed_km_per_s": 6.0, "lifetime_ps": 12, "percent_of_heat": 1.9}, {"branch": 3, "at": "q = (1/7, 0, 1/9)", "equivalent_wavevectors": 4, "frequency_cm-1": 55, "speed_km_per_s": 5.6, "lifetime_ps": 8.3, "percent_of_heat": 1.8}, {"branch": 2, "at": "q = (1/7, 0, 1/9)", "equivalent_wavevectors": 4, "frequency_cm-1": 33, "speed_km_per_s": 3.8, "lifetime_ps": 17, "percent_of_heat": 1.7}, {"branch": 3, "at": "q = (0, 0, 1/9)", "equivalent_wavevectors": 2, "frequency_cm-1": 40, "speed_km_per_s": 5.6, "lifetime_ps": 13, "percent_of_heat": 1.6}, {"branch": 2, "at": "q = (1/7, 1/7, 2/9)", "equivalent_wavevectors": 8, "frequency_cm-1": 53, "speed_km_per_s": 3.9, "lifetime_ps": 9.7, "percent_of_heat": 1.5}], "heat_capacity_weighted_anharmonic_linewidth_percent_of_frequency": 4.0, "cubic_forces_at_classical_thermal_displacements_percent_of_harmonic": 26, "four_phonon_percent_of_heat_carrying_phonons_scattering": 15, "tunnelling_percent_of_conductivity": 11}, "structure": {"cell": {"a": 6.395, "b": 6.217, "c": 5.347}, "sites": [["Na", "4b", 0.2466, 0.1638, 0], ["Co", "2a", 0, 0.353, 0.491], ["Ge", "2a", 0, 0.655, 0.9861], ["O", "2a", 0, 0.3991, 0.1241], ["O", "2a", 0, 0.6313, 0.6589], ["O", "4b", 0.2285, 0.8018, 0.0692]], "relaxed_in": "r²SCAN+U (U = 2.3 eV on Co)", "starting_structure": "a calculated one from the Materials Project"}, "ground_state": {"method": "r²SCAN+U", "program": "dft", "energy_above_hull_meV_per_atom": 28, "magnetic_order": "antiferromagnetic"}, "notes_on_the_results": {"notes": ["The forces are those of the antiferromagnetic state that was calculated, at 0 K. Its spins or orbitals then have less symmetry than the crystal, so the fit averages the force constants over their domains, and misses the harmonic forces by 0.3%. Heat that the spins carry is left out, and so is their scattering of phonons. That scattering would lower the lattice's part, above all where the spins are disordered. In our test at 300 K, MnF₂, MnO and MnTe, and NiO and Fe₂O₃ with a U, came out at 0.7 to 1.4 times their measured conductivities, but Cr₂O₃ at 3.4 times.", "The conductivity would be 18% higher without four-phonon scattering, and 2% lower in the relaxation-time approximation.", "Our own correction for the longest sound waves, which phono3py's mesh samples poorly, gives 10% of the conductivity.", "The grains' walls are taken to scatter every phonon. The conductivity in grains includes 0.51 W/(m K) of tunnelling, which was calculated again with the walls' scattering added to the modes' widths. The values by axis within one grain include tunnelling.", "Tunnelling isn't calculated again for the mean values without four-phonon scattering and with one isotope of each element, but is held at 0.51 W/(m K).", "By the fitted force constants, the lowest optical mode at Γ is 83 cm⁻¹, moving the atoms mostly along a, with 36% of its kinetic energy on Co, 25% on Ge, 22% on O (14% on O3) and 17% on Na; and the lowest mode of the waves that double the cell, at q = (0, 1/2, 0), is 25 cm⁻¹, moving the atoms mostly along a, with 30% of its kinetic energy on Ge, 26% on Co, 25% on O (13% on O3) and 18% on Na. Under 40 cm⁻¹ the fit can be off by tens of cm⁻¹, and can hide a weak instability. A mode can be low because its atoms are heavy, so these shares needn't show which atom is held most loosely. But a separate calculation by frozen waves gave 11 cm⁻¹ for the lowest mode of the waves that double the cell. So at least one of the two calculations is off there, and the conductivity may be too.", "In its harmonic spectrum, by frozen waves, a mode at Γ or on the zone's boundary is too soft, beside the calculation's noise, to be sure of its frequency or that it's real.", "The remaining notes are on the crystal's structure and ground state.", "The crystal lies 28 meV per atom above another structure of this formula, a measured one (COD 1530341) in space group Pc."]}, "run_times": {"this_property": ["Drawing of randomly displaced supercells: 2 s on 4 vCPUs (AMD EPYC).", "r²SCAN+U single point, 40 runs (spin-polarised): from 67 s (96 atoms, 4 k-points) to 7.2 min (96 atoms, 2×2×2 k-mesh) on 4 vCPUs, summing to 2.3 h.", "r²SCAN+U single point, 5 runs (160 atoms, spin-polarised): from 56 s to 1.8 min (both of those: 4 k-points) on 16 vCPUs, summing to 7.3 min.", "r²SCAN+U single point, 5 runs (160 atoms, spin-polarised): from 6 s (4 k-points) to 8 s (2×2×2 k-mesh) on one H100 GPU, summing to 32 s.", "PBEsol+U single point, 3 runs (32 atoms, spin-polarised): from 21 s (24 k-points) to 2.2 min (90 k-points) on 4 vCPUs, summing to 2.9 min.", "PBEsol+U search for the lowest filling of the orbitals (32 atoms, 8 k-points, spin-polarised, light settings): 62 s on 4 vCPUs (Intel Xeon 6975P-C).", "PBEsol+U relaxation (32 atoms, 24 k-points, spin-polarised, 5 steps): 35 s on 4 vCPUs (AMD EPYC 9R45).", "PBEsol+U single point with band energies, 2 runs (32 atoms, 90 k-points, spin-polarised): 4.3 min (bands at 72 k-points) and 6.3 min (bands at 5 k-points) on 4 vCPUs.", "PBEsol+U DFPT permittivity and Born charges with their ground state (32 atoms, 48 k-points, further k-points of its own for the field's response, spin-polarised): 3.0 min on 16 vCPUs (Intel Xeon 6975P-C).", "phono3py and FourPhonon, phonon Boltzmann transport with three-phonon scattering and randomly sampled four-phonon processes, after a fit of force constants to given forces (16 atoms, 441 three-phonon q-points): 3.4 min on 16 vCPUs (AMD EPYC).", "Together these used 14 vCPU-hours and 32 s of an H100."]}}